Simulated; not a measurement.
{"formula": "SrSnI4", "space_group": "C2/m", "property": "orbital make-up of the electronic states", "method": {"name": "r²SCAN+rVV10, with Löwdin's projections of the states", "program": "our DFT code", "known_error": "In our tests on 61 crystals, our DFT code and VASP agreed within 0.05 eV on a centre and 1 point on a share nine times in ten, but another choice of orbitals often changes a share by 10 to 60% of itself, and typically moves a centre by 0.1 eV, or by 0.3 for an early metal's d and 0.7 for a metal's p."}, "notes": ["Our DFT code projects the states on free atoms' orbitals, made orthogonal by Löwdin's method, and our own script averages over energy, so counts and shares are approximate.", "A shell's centre is the mean energy of the middle 80% of its filled states, over all its element's atoms, and its marks are the means around their 10% and 90% points. Its count includes its share of the bonds, so a formally empty shell has one too.", "Energies are from the valence-band top, and states are counted down to −17 eV. A shell may have gaps between its marks, so its centre is a mean and needn't be a level. Weight in a distant band can pull a mark far out, and the centre too.", "The shares of the highest filled and the lowest empty state are means over any states that are degenerate with them. Those within 0.3 eV can differ, since a flatter band nearby can outweigh that state.", "The rest of the states lies in shells that aren't named, such as most elements' outer s, or in no orbital, as between the atoms. Most metals' empty p shells aren't projected on, so their neighbours' counts and shares take in part of that weight.", "The empty d shell of Sr is projected on for the shares, and not for the counts.", "The d shell of Sr is wide enough to take in part of the neighbours' states, so its weight in the filled states can be too high.", "These states are calculated without spin–orbit coupling, which would split I 5p and Sn 5p.", "The remaining notes are on the crystal's structure and ground state.", "The gap of a halide in r²SCAN+rVV10 is typically 25 to 35% too narrow, by our tests.", "With spin–orbit coupling a gap in r²SCAN+rVV10 is usually too narrow, so it needn't be nearer the real one than the gap without."], "structure": {"cell": {"a": 16.067, "b": 4.606, "c": 8.037, "beta": 119.8}, "sites": [["Sr", "2a", 0, 0, 0], ["Sn", "2d", 0, 0.5, 0.5], ["I", "4i", 0.1304, 0, 0.7898], ["I", "4i", 0.3692, 0, 0.6946]], "relaxed_in": "r²SCAN+rVV10", "starting_structure": "a calculated one, made by putting other elements into a structure from the Materials Project or the Crystallography Open Database and relaxing it with the learned potential PET-OMat"}, "values": {"filled_shells": {"Sn 5s": {"electrons_per_atom": 2.0, "centre_eV": -5.27, "lower_mark_eV": -7.4, "upper_mark_eV": -0.2}, "Sn 5p": {"electrons_per_atom": 1.7, "centre_eV": null, "lower_mark_eV": null, "upper_mark_eV": -2.0}, "I 5p": {"electrons_per_atom": 5.5, "centre_eV": -1.87, "lower_mark_eV": -3.0, "upper_mark_eV": -0.9}}, "shares_within_0.3_eV_of_the_valence_band_top_percent": {"I 5p": 71, "Sn 5s": 24, "Sr 4d": 3, "the rest": 1}, "shares_within_0.3_eV_of_the_conduction_band_bottom_percent": {"Sn 5p": 74, "I 5p": 13, "Sr 4d": 1, "the rest": 12}, "shares_of_the_highest_filled_state_percent": {"I 5p": 75, "Sn 5s": 23, "the rest": 2}, "shares_of_the_lowest_empty_state_percent": {"Sn 5p": 77, "I 5p": 10, "the rest": 13}}, "ground_state": {"method": "r²SCAN+rVV10", "program": "our DFT code", "energy_above_hull_meV_per_atom": 10, "magnetic_order": "none"}, "notes_on_the_results": {"notes": ["Part of Sn 5p lies far down, among the s bands, which pull its lower mark down to −10.8 eV, and can pull its centre too, which comes out at −3.44 eV, so neither is given as a value."]}, "run_times": {"this_property": ["Our DFT code, r²SCAN+rVV10 single point with density of states, 2 runs (6 atoms, 144 k-points, 1,352-point k-mesh for the density of states): 35 to 47 s each on 16 vCPUs (Intel Xeon).", "Of these, the runs added for the analysis of the shells (methods run: r²SCAN+rVV10) used 13 vCPU-minutes.", "Of these, the runs added for the analysis of the band edges (methods run: r²SCAN+rVV10) used 9.3 vCPU-minutes.", "A calculation may also rest on runs that weren't added for it."]}}